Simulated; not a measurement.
{"formula": "Sr8Cu4Mn6O15S4", "space_group": "C2/m", "property": "orbital make-up of the electronic states", "method": {"name": "r²SCAN, with Löwdin's projections of the states", "program": "our DFT code", "known_error": "In our tests on 61 crystals, our DFT code and VASP agreed within 0.05 eV on a centre and 1 point on a share nine times in ten, but another choice of orbitals often changes a share by 10 to 60% of itself, and typically moves a centre by 0.1 eV, or by 0.3 for an early metal's d and 0.7 for a metal's p."}, "notes": ["Our DFT code projects the states on free atoms' orbitals, made orthogonal by Löwdin's method, and our own script averages over energy, so counts and shares are approximate.", "A shell's centre is the mean energy of the middle 80% of its filled states, over all its element's atoms, and its marks are the means around their 10% and 90% points. Its count includes its share of the bonds, so a formally empty shell has one too.", "What a shell has below the lowest energy that is counted, as in the 2s bands of N, O and F, is left out, so its count can be short.", "Energies are from the Fermi level, and states are counted down to −12 eV. A shell may have gaps between its marks, so its centre is a mean and needn't be a level. Weight in a distant band can pull a mark far out, and the centre too.", "Densities of states are of both spins, and are converged to about 5%, except beside narrow peaks and in dips. Those at the Fermi level are averaged over about 0.1 eV, so beside a steep edge they take in its tail.", "The rest of the states lies in shells that aren't named, such as most elements' outer s, or in no orbital, as between the atoms. Most metals' empty p shells aren't projected on, so their neighbours' counts and shares take in part of that weight.", "The empty d shell of Sr is projected on for the shares, and not for the counts.", "The d shell of Sr is wide enough to take in part of the neighbours' states, so its weight at the Fermi level can be too high.", "The remaining notes are on the crystal's structure and ground state.", "Without a U, r²SCAN can turn an insulating oxide or halide with moments into a metal.", "r²SCAN can give a metal moments that are too large, or that the real one lacks, and can choose the wrong order."], "caution": "The crystal's structure or ground state is in some doubt; see the notes after the results.", "structure": {"cell": {"a": 5.483, "b": 34.357, "c": 5.483, "beta": 90.3}, "sites": [["Sr", "8j", 0.2426, 0.0577, 0.7573], ["Sr", "8j", 0.2478, 0.1656, 0.7522], ["Cu", "4g", 0, 0.2501, 0], ["Cu", "4h", 0, 0.2501, 0.5], ["Mn", "4i", 0.242, 0, 0.2419], ["Mn", "8j", 0.2463, 0.388, 0.7463], ["O", "2a", 0, 0, 0], ["O", "2b", 0, 0.5, 0], ["O", "2c", 0, 0, 0.5], ["O", "4g", 0, 0.1145, 0], ["O", "4g", 0, 0.3817, 0], ["O", "4h", 0, 0.1183, 0.5], ["O", "4h", 0, 0.3783, 0.5], ["O", "8j", 0.219, 0.4463, 0.7192], ["S", "8j", 0.2495, 0.2089, 0.2499]], "relaxed_in": "r²SCAN", "starting_structure": "a calculated one from the Materials Project"}, "values": {"filled_shells": {"Cu 3d": {"electrons_per_atom": 9.8, "centre_eV": -2.38, "lower_mark_eV": -4.3, "upper_mark_eV": -1.1}, "Mn 3d": {"electrons_per_atom": 5.0, "centre_eV": -3.84, "lower_mark_eV": -6.3, "upper_mark_eV": -1.4}, "O 2p": {"electrons_per_atom": 5.2, "centre_eV": -4.23, "lower_mark_eV": -6.3, "upper_mark_eV": -2.1}, "S 3p": {"electrons_per_atom": 5.2, "centre_eV": -4.21, "lower_mark_eV": -6.1, "upper_mark_eV": -1.0}}, "states_at_the_fermi_level_per_eV_per_atom": 0.058, "mean_states_per_eV_per_atom_in_ranges_from_the_fermi_level": {"−1.5 to 0 eV": 0.33, "−0.3 to 0 eV": 0.042, "0 to 0.3 eV": 0.091, "0 to 1.5 eV": 0.11}, "shares_at_the_fermi_level_percent": {"Mn 3d": 52, "O 2p": 35, "Sr 4d": 3, "S 3p": 1, "the rest": 9}, "states_at_the_fermi_level_per_eV_per_atom_of_its_element": {"Sr 4d": 0.008, "Cu 3d": 0.003, "Mn 3d": 0.19, "O 2p": 0.051, "S 3p": 0.004}}, "ground_state": {"method": "r²SCAN", "program": "our DFT code", "energy_above_hull_meV_per_atom": 20, "magnetic_order": "ferrimagnetic", "kind_of_order_is_decided_in_this_method": false}, "notes_on_the_results": {"notes": ["Within 1.5 eV of the Fermi level the density of states, per eV and atom and averaged over about 0.1 eV, is highest (0.67) at −1.30 eV. Within 1.5 eV of the Fermi level it is lowest (0.040) at −0.15 eV.", "The remaining notes are on the crystal's structure and ground state.", "The magnetic order is undecided, since the lowest states are too close to rank with confidence.", "In its magnetic order, a distortion shifts atoms by up to 0.03 Å, which is averaged out in the structure that is given."]}, "run_times": {"this_property": ["Our DFT code, r²SCAN single point with density of states, 2 runs (37 atoms, 7×7×7 k-mesh, 12×12×12 k-mesh for the density of states, spin-polarised): 52 to 57 min each on 16 vCPUs (AMD EPYC).", "Of these, the runs added for the analysis of the shells (methods run: r²SCAN) used 15 vCPU-hours.", "Of these, the runs added for the analysis of the Fermi level (methods run: r²SCAN) used 14 vCPU-hours.", "A calculation may also rest on runs that weren't added for it."]}}